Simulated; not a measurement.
{"formula": "Li2EuYF8", "space_group": "I-4", "property": "effective masses", "method": {"name": "r²SCAN without spin–orbit coupling or phonons, as the bare bands' conductivity masses, averaged over each edge's carriers at 300 K", "program": "The DFT code and BoltzTraP2 26.3.1"}, "notes": ["A carrier's mass is the harmonic mean over directions.", "The distance to the next band is the least at one k-point, among the states within 0.1 eV of the edge.", "A density-of-states mass is that of one band with both spins which would hold as many carriers.", "Spin–orbit coupling on its heavy atoms can change the masses markedly.", "The moments are held in their order, which a real crystal may have lost at 300 K. Another order, even of nearly the same energy, can halve or double a heavy mass.", "Values are capped at 50 mₑ. A heavier mass is only rough, and the interpolation's noise can make it far too light.", "Coordinates of k are in the reciprocal axes of the conventional cell.", "The remaining notes are on the crystal's structure and ground state.", "r²SCAN puts Eu's filled 4f levels too high, which narrows the gap of a compound of divalent Eu or closes it, and its volume can be 5% too small. It also binds trivalent Eu too weakly, by about 0.6 eV for each Eu atom beyond its usual error, in our test against measurement.", "Beside the open 4f shell of trivalent Ce, Eu or Yb, the gap in r²SCAN usually opens at the 4f levels, and was 4 to 8 times too narrow in our tests on five oxides.", "r²SCAN can choose the wrong magnetic order, or give one to a crystal that really has none."], "caution": "Some of these results are doubtful; see the notes after them.", "values": {"electron_mass_mₑ": "over 50", "electron_masses_by_direction_mₑ": {"in the ab plane": "over 50", "along c": "over 50"}, "electron_density_of_states_mass_mₑ": 34, "effective_density_of_conduction_states_at_300_K_per_cm3": 5e+21, "conduction_bottom_at": "Γ", "distance_to_the_next_conduction_band_of_its_spin_eV": "over 5", "distance_to_the_conduction_bottom_of_the_other_spin_eV": 3.75, "hole_mass_mₑ": "over 50", "hole_masses_by_direction_mₑ": {"in the ab plane": "over 50", "along c": "over 50"}, "hole_density_of_states_mass_mₑ": "over 50", "valence_top_at": "zone-boundary point k = (0.5, 0.5, 0)", "distance_to_the_next_valence_band_of_its_spin_eV": 0.0, "distance_to_the_valence_top_of_the_other_spin_eV": 1.43}, "structure": {"cell": {"a": 5.185, "c": 10.881}, "sites": [["Li", "2a", 0, 0, 0], ["Li", "2c", 0, 0.5, 0.25], ["Eu", "2b", 0, 0, 0.5], ["Y", "2d", 0, 0.5, 0.75], ["F", "8g", 0.1598, 0.2778, 0.9161], ["F", "8g", 0.1682, 0.7765, 0.3302]], "relaxed_in": "r²SCAN", "starting_structure": "a calculated one from the Alexandria database"}, "ground_state": {"method": "r²SCAN", "program": "dft", "energy_above_hull_meV_per_atom": 1, "magnetic_order": "ferromagnetic", "kind_of_order_is_decided_in_this_method": false}, "notes_on_the_results": {"notes": ["Electrons, whose edge lies at Γ: 1400 mₑ in the ab plane and 2100 along c, with a harmonic mean of 1600. Their density-of-states mass, that of one band with both spins which would hold as many carriers as all their valleys do, is 34.3 mₑ. At the edge's own wavevector, the next band of its spin lies 6.28 eV higher. Among the states within 0.1 eV of the edge, that vertical distance is no smaller. The other spin's edge lies about 3.75 eV higher.", "The valence band comes within 0.02 eV of its top at Γ too.", "Holes, whose edge lies at the zone-boundary point k = (0.5, 0.5, 0): 520 mₑ in the ab plane and 2300 along c, with a harmonic mean of 700. Their band comes within 0.02 eV of that edge at Γ, where the gap counts as direct. Their density-of-states mass, that of one band with both spins which would hold as many carriers as all their valleys do, is 60 mₑ. At the edge's own wavevector, the next band of its spin lies 0.03 eV lower. Among the states within 0.1 eV of the edge, that vertical distance falls to zero. The other spin's edge lies about 1.43 eV lower.", "The gap of these bands, 1.07 eV, is well under HSE06's, 5.43, so their edges may be other states than the real ones, or have other shapes.", "The remaining notes are on the crystal's structure and ground state.", "Its Eu has a moment of about 6 μB, which marks it as trivalent, or nearly so. The real trivalent ion has no moment in its ground state, since its orbital moment, which is left out here, cancels its spin. r²SCAN also puts its one empty majority-spin 4f level at or just above the Fermi level, which closes any real gap or makes it far too narrow.", "The magnetic order is undecided, since the lowest states are too close to rank with confidence."], "on_the_method": {"known_error": "We have no test on magnets or on bands as narrow as its electrons' and holes', whose masses depend strongly on the functional, and whose real carriers often hop as small polarons."}}, "run_times": {"this_property": ["r²SCAN single point with band energies, 4 runs (12 atoms, 256 k-points, spin-polarised): from 15 s (bands at 67 k-points) to 35 s (bands at 320 k-points) on 16 vCPUs, summing to 97 s.", "BoltzTraP2, band interpolation and Boltzmann transport (12 atoms, 4 bands, 67 irreducible k-points): 4 s on 4 vCPUs (AMD EPYC).", "Together these used 26 vCPU-minutes."]}}